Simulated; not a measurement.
{"formula": "CrPd3Cu2", "space_group": "Cmmm", "property": "plasma frequency and Fermi velocity", "method": {"name": "r²SCAN", "program": "The DFT code and BoltzTraP2 26.3.1", "known_error": "In our tests on 28 metals, its plasma frequencies missed the measured ones by 13% in the median and were mostly too high, most of all in the magnets Fe and FeSn, at 1.7 and 2.6 times the measured."}, "notes": ["BoltzTraP2 interpolated the bands from 5719 irreducible k-points. The sums over the Fermi surface are at 300 K, without spin–orbit coupling. The plasma frequency is Drude's, unscreened. All electrons are taken to have one mean free path λ, which isn't calculated. Correlations that make electrons heavier are left out.", "These are the figures of the magnetic order that is given, and can change much with that order.", "The remaining notes are on the crystal's structure and ground state.", "r²SCAN puts the magnetic metals Cr, Fe and Co too low in energy beside many of their compounds, so one that has been made can seem unstable, most of all where that element is among its competing phases.", "r²SCAN can give a metal moments that are too large, or that the real one lacks, and can choose the wrong order."], "structure": {"cell": {"a": 3.952, "b": 11.87, "c": 7.002}, "sites": [["Cr", "4i", 0, 0.1633, 0], ["Pd", "4k", 0, 0, 0.2563], ["Pd", "8n", 0, 0.3345, 0.2535], ["Cu", "2b", 0.5, 0, 0], ["Cu", "2c", 0.5, 0, 0.5], ["Cu", "4j", 0, 0.1691, 0.5]], "relaxed_in": "r²SCAN", "starting_structure": "a calculated one from the Alexandria database"}, "values": {"plasma_frequency_eV": 2.91, "rms_fermi_velocity_1e5_m_per_s": 2.92, "resistivity_times_mean_free_path_1e-16_ohm_m2": 20.1, "lowest_plasma_frequency_eV": 2.78, "highest_plasma_frequency_eV": 3.02, "resistivity_times_mean_free_path_along_best_axis_1e-16_ohm_m2": 19.4, "resistivity_times_mean_free_path_along_worst_axis_1e-16_ohm_m2": 21.5}, "ground_state": {"method": "r²SCAN", "program": "dft", "energy_above_hull_meV_per_atom": 1, "magnetic_order": "antiferromagnetic"}, "notes_on_the_results": {"notes": ["The plasma frequency is 3.02 eV along c, 2.94 along b and 2.78 along a, with a root mean square of 2.91. On their own k-mesh, these sums have 0.52 states per eV and atom at the Fermi level.", "The resistivity times λ is 19.4 × 10⁻¹⁶ Ω m² along a, 19.6 along c and 21.5 along b, with a harmonic mean of 20.1."]}, "run_times": {"this_property": ["r²SCAN single point with band energies, 57 runs (24 atoms, 324 k-points, spin-polarised): from 63 s (bands at 44 k-points) to 7.3 min (bands at 160 k-points) on 16 vCPUs, summing to 2.0 h.", "BoltzTraP2, band interpolation and Boltzmann transport, 5 runs (24 atoms, 22 bands): from 4 s (44 irreducible k-points) to 24 s (1,961 irreducible k-points) on 4 vCPUs (Intel Xeon), summing to 50 s.", "BoltzTraP2, band interpolation and Boltzmann transport (24 atoms, 22 bands, 5,719 irreducible k-points): 2.0 min on 32 vCPUs (Intel Xeon).", "Together these used 33 vCPU-hours."]}}